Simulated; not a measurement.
{"formula": "Dy4Te3S4", "space_group": "C2/m", "property": "electric field gradients and quadrupole couplings", "method": {"name": "r²SCAN+rVV10", "program": "our DFT code", "known_error": "In our tests on 74 crystals, 83 quadrupole couplings of various elements lay typically 10% from the measured ones, and within 25% four times in five, though small ones can be far off."}, "notes": ["The gradients are for atoms at rest. Vzz is the tensor's principal value of largest size. A coupling is the size of eQVzz/h, for the isotope's tabulated quadrupole moment Q (Stone, IAEA, INDC(NDS)-0833, 2021). A site's number counts its element's sites in the structure's order.", "Spin–orbit coupling is left out, which can move the gradients at and beside Te. In our tests it moved some heavy elements' by next to nothing, and Bi's in Bi₂Se₃ by over half.", "Any hyperfine field from the 4f moments of Dy is left out.", "The remaining notes are on the crystal's structure and ground state.", "Dy is calculated as trivalent, with its 4f electrons held in the core, so their moment and levels are left out. Its PAW file is pslibrary's, regenerated with an added f projector that was set by agreement with VASP.", "The gap in r²SCAN+rVV10 is typically 20 to 30% too narrow, by our tests.", "The ground state's values with spin–orbit coupling are our DFT code's without it, plus the changes that VASP finds in r²SCAN, since our DFT code can't add it with our PAW files that hold 4f electrons in the core."], "structure": {"cell": {"a": 6.693, "b": 13.771, "c": 6.68, "beta": 103.2}, "sites": [["Dy", "8j", 0.2394, 0.3394, 0.744], ["Te", "2a", 0, 0, 0], ["Te", "4i", 0.3673, 0, 0.6348], ["S", "4g", 0, 0.2824, 0], ["S", "4h", 0, 0.2113, 0.5]], "relaxed_in": "r²SCAN+rVV10", "starting_structure": "a calculated one from the Materials Project"}, "values": {"sites": {"Dy": {"Vzz_1e21_V_per_m2": null}, "Te1": {"Vzz_1e21_V_per_m2": -8.13, "asymmetry": 0.55}, "Te2": {"Vzz_1e21_V_per_m2": 71.8, "asymmetry": 0.02}, "S1": {"Vzz_1e21_V_per_m2": -0.34, "asymmetry": 0.48, "Vzz_axis": "at 26° to its shortest bond (to Dy)", "isotope": "33S", "quadrupole_coupling_size_MHz": 0.576, "highest_NQR_line_MHz": 0.299}, "S2": {"Vzz_1e21_V_per_m2": -1.19, "asymmetry": 0.17, "Vzz_axis": "at 42° to its shortest bond (to Dy)", "isotope": "33S", "quadrupole_coupling_size_MHz": 2.0, "highest_NQR_line_MHz": 1.0}}}, "ground_state": {"method": "r²SCAN+rVV10", "program": "our DFT code", "energy_above_hull_meV_per_atom": 0, "magnetic_order_without_4f_moments": "none"}, "notes_on_the_results": {"notes": ["In 10²¹ V/m², Vzz comes out as +7.11 (asymmetry 0.36) at Dy. That isn't given as a value, since the 4f electrons are frozen as a round shell, which leaves out their own gradient.", "By Löwdin's projections, S1's p orbital along the axis of Vzz holds 1.58 electrons, and the two across it 1.60 each on average; S2's p orbital along the axis of Vzz holds 1.60 electrons, and the two across it 1.58 each on average. These counts move charge from anions to cations, so they compare only between sites with like neighbours, and to about 0.03 electron. In our tests an imbalance of under 0.2 electron followed the gradient poorly."]}, "run_times": {"this_property": ["Our DFT code, r²SCAN+rVV10 single point with electric field gradients (11 atoms, 135 k-points): 11 s on 16 vCPUs (AMD EPYC).", "Our DFT code, r²SCAN+rVV10 single point (11 atoms, 135 k-points): 16 s on 16 vCPUs (AMD EPYC).", "Together these used 7.2 vCPU-minutes."]}}